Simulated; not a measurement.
{"formula": "EuCuTeO6", "space_group": "P-31c", "property": "lattice thermal conductivity", "of": {"temperature_K": 600}, "method": {"name": "the phonons' Boltzmann equation with three-phonon, four-phonon and isotope scattering but none by spins, and wave-like tunnelling between branches, on forces from r²SCAN", "program": "The DFT code, phono3py 4.13 and FourPhonon 1.3, with our own scripts for the force constants", "known_error": "In our test of r²SCAN near 300 K on 44 crystals that are bonded in three dimensions, it lay typically 13% above single crystals' measured values and 50% above polycrystals', and one in ten was off by a factor of 2. None of those was a metal or a magnet, or held hydrogen."}, "notes": ["The crystal is taken as perfectly ordered, and any mixing of its elements on one kind of site, as in a solid solution, would usually lower the conductivity, and greatly if their masses differ widely.", "The conductivity is a mean over directions, for the perfect lattice as it is at 0 K, whether or not that survives to this temperature.", "The force constants were fitted to the forces in 40 randomly displaced supercells, with Born charges found by perturbation theory with PBEsol+U, on the crystal as relaxed in that, with a U of 7 eV on Cu and 8.8 eV on Eu.", "The strongest bonds set the cubic forces' share, which says little of a loosely held atom.", "The carriers' medians are weighted by the heat that each mode carries, and that of the free path needn't be the product of the other two. These medians follow whichever modes still carry the heat, so more scattering can raise them.", "Branches are counted from the lowest at each wavevector.", "The phonons' mesh has 405 wavevectors, and a listed mode's share of the heat is that of all its equivalent wavevectors together. The modes nearest Γ also stand for the longer waves that the mesh misses, so their shares, and those of the lowest frequencies, depend on the mesh.", "Tunnelling between branches is in the conductivity, and is left out of the shares of the heat and of the medians.", "The heat capacity and the diffusivity too are the vibrations' alone.", "Wavevectors q are in the reciprocal axes of the conventional cell.", "The values leave out spin–orbit coupling.", "The remaining notes are on the crystal's structure and ground state.", "r²SCAN puts Eu's filled 4f levels too high, which narrows the gap of a compound of divalent Eu or closes it, and its volume can be 5% too small. It also binds trivalent Eu too weakly, by about 0.6 eV for each Eu atom beyond its usual error, in our test against measurement.", "Beside the open 4f shell of trivalent Ce, Eu or Yb, the gap in r²SCAN usually opens at the 4f levels, and was 4 to 8 times too narrow in our tests on five oxides.", "r²SCAN can choose the wrong magnetic order, or give one to a crystal that really has none."], "caution": "The crystal's structure or ground state is in some doubt; see the notes after the results.", "structure": {"cell": {"a": 5.1, "c": 10.071}, "sites": [["Eu", "2b", 0, 0, 0], ["Cu", "2c", "1/3", "2/3", 0.25], ["Te", "2d", "2/3", "1/3", 0.25], ["O", "12i", 0.0079, 0.3708, 0.6423]], "relaxed_in": "r²SCAN", "starting_structure": "a guess, made by putting other elements into another crystal's structure, and relaxing or resizing it with learned potentials"}, "values": {"conductivity_W_per_m_K": 4.6, "conductivity_by_axis_W_per_m_K": {"a": 4.9, "b": 4.9, "c": 4.0}, "isotopically_pure_conductivity_W_per_m_K": 4.6, "conductivity_in_100_nm_grains_W_per_m_K": 3.6, "conductivity_by_axis_within_one_100_nm_grain_W_per_m_K": {"a": 3.8, "b": 3.8, "c": 3.0}, "frequency_below_which_heat_is_carried_in_100_nm_grains_cm-1": {"50%": 80, "90%": 263}, "percent_of_heat_by_the_lowest_three_branches_in_100_nm_grains": 53, "lattice_thermal_diffusivity_mm2_per_s": 1.5, "isochoric_heat_capacity_MJ_per_m3_K": 3.04, "heat_carriers": {"median_free_path_nm": 17, "median_speed_km_per_s": 2.7, "median_lifetime_ps": 6.2, "percent_of_heat_capacity_that_carries_half_the_heat": 1.3}, "frequency_below_which_heat_is_carried_cm-1": {"50%": 68, "90%": 215}, "percent_of_heat_by_frequency_cm-1": {"0 to 50": 24, "50 to 100": 51, "100 to 150": 9, "150 to 200": 5, "200 to 250": 2, "250 to 300": 3, "over 300": 5}, "percent_of_heat_by_branch": {"1": 16, "2": 20, "3": 26, "4": 8, "5": 7, "6": 3, "7 to 54": 20}, "modes_that_carry_the_most_heat": [{"branch": 3, "at": "q = (1/9, 0, 0)", "equivalent_wavevectors": 6, "frequency_cm-1": 52, "speed_km_per_s": 6.0, "lifetime_ps": 18, "percent_of_heat": 8.2}, {"branch": 3, "at": "q = (1/9, 0, 1/5)", "equivalent_wavevectors": 12, "frequency_cm-1": 62, "speed_km_per_s": 5.6, "lifetime_ps": 9.5, "percent_of_heat": 5.9}, {"branch": 3, "at": "q = (0, 0, 1/5)", "equivalent_wavevectors": 2, "frequency_cm-1": 35, "speed_km_per_s": 5.2, "lifetime_ps": 53, "percent_of_heat": 4.9}, {"branch": 2, "at": "q = (1/9, 0, 1/5)", "equivalent_wavevectors": 12, "frequency_cm-1": 32, "speed_km_per_s": 3.0, "lifetime_ps": 27, "percent_of_heat": 4.8}, {"branch": 1, "at": "q = (1/9, 0, 1/5)", "equivalent_wavevectors": 12, "frequency_cm-1": 32, "speed_km_per_s": 3.3, "lifetime_ps": 15, "percent_of_heat": 3.2}, {"branch": 2, "at": "q = (1/9, 0, 0)", "equivalent_wavevectors": 6, "frequency_cm-1": 30, "speed_km_per_s": 3.5, "lifetime_ps": 14, "percent_of_heat": 2.1}, {"branch": 1, "at": "q = (1/9, 0, 0)", "equivalent_wavevectors": 6, "frequency_cm-1": 22, "speed_km_per_s": 2.5, "lifetime_ps": 25, "percent_of_heat": 1.8}, {"branch": 5, "at": "q = (1/9, 0, 2/5)", "equivalent_wavevectors": 12, "frequency_cm-1": 82, "speed_km_per_s": 4.7, "lifetime_ps": 5.2, "percent_of_heat": 1.8}], "heat_capacity_weighted_anharmonic_linewidth_percent_of_frequency": 2.2, "cubic_forces_at_classical_thermal_displacements_percent_of_harmonic": 22, "four_phonon_percent_of_heat_carrying_phonons_scattering": 6, "tunnelling_percent_of_conductivity": 8}, "ground_state": {"method": "r²SCAN", "program": "dft", "energy_above_hull_meV_per_atom": 0, "magnetic_order": "antiferromagnetic"}, "notes_on_the_results": {"notes": ["The forces are those of the antiferromagnetic state that was calculated, at 0 K. Its spins then have less symmetry than the crystal, so the fit averages the force constants over their domains, and misses the harmonic forces by 1.8%. Heat that the spins carry is left out, and so is their scattering of phonons. That scattering would lower the lattice's part, above all where the spins are disordered. In our test at 300 K, MnF₂, MnO and MnTe, and NiO and Fe₂O₃ with a U, came out at 0.7 to 1.4 times their measured conductivities, but Cr₂O₃ at 3.4 times.", "The conductivity would be 6% higher without four-phonon scattering, and 1% higher in the relaxation-time approximation.", "Our own correction for the longest sound waves, which phono3py's mesh samples poorly, gives 12% of the conductivity.", "The grains' walls are taken to scatter every phonon. The conductivity in grains includes 0.38 W/(m K) of tunnelling, which was calculated again with the walls' scattering added to the modes' widths. The values by axis within one grain include tunnelling.", "Tunnelling isn't calculated again for the mean values without four-phonon scattering and with one isotope of each element, but is held at 0.38 W/(m K).", "By the fitted force constants, the lowest optical mode at Γ is 85 cm⁻¹, moving the atoms mostly perpendicular to c, with 44% of its kinetic energy on Te, 33% on O and 23% on Cu; and the lowest mode of the waves that double the cell, at M, is 47 cm⁻¹, moving the atoms mostly perpendicular to c, with 59% of its kinetic energy on Eu, 20% on Te and 14% on O. A mode can be low because its atoms are heavy, so these shares needn't show which atom is held most loosely.", "A separate calculation of its harmonic spectrum, by frozen waves, found no imaginary mode at its own wavevectors.", "The remaining notes are on the crystal's structure and ground state.", "Its Eu has a moment of about 6 μB, which marks it as trivalent, or nearly so. The real trivalent ion has no moment in its ground state, since its orbital moment, which is left out here, cancels its spin. r²SCAN also puts its one empty majority-spin 4f level at or just above the Fermi level, which closes any real gap or makes it far too narrow.", "In its magnetic order, a distortion strains the crystal by up to 0.3% and shifts atoms by up to 0.02 Å, which is averaged out in the structure that is given.", "The ground state's band edges weren't searched for again with spin–orbit coupling, so its gap with that may be too wide."]}, "run_times": {"this_property": ["Drawing of randomly displaced supercells: 2 s on 4 vCPUs (AMD EPYC).", "r²SCAN single point, 42 runs (spin-polarised): from 3.3 min (108 atoms, 18 k-points) to 33 min (180 atoms, 12 k-points) on 16 vCPUs, summing to 8.7 h.", "r²SCAN single point, 2 runs (180 atoms, 32 k-points, spin-polarised): 14 to 22 min each on 32 vCPUs (Intel Xeon).", "PBEsol+U single point, 2 runs (36 atoms, 24 k-points, spin-polarised): 70 s to 2.0 min each on 4 vCPUs (Intel Xeon).", "PBEsol+U single point, 2 runs (36 atoms, spin-polarised): 53 s (90 k-points) and 62 s (96 k-points) on 16 vCPUs (Intel Xeon).", "PBEsol+U search for the lowest filling of the orbitals (36 atoms, 6 k-points, spin-polarised, light settings): 16 min on 4 vCPUs (Intel Xeon).", "PBEsol+U relaxation (36 atoms, 54 k-points, spin-polarised, 5 steps): 41 s on 16 vCPUs (Intel Xeon).", "PBEsol+U single point with band energies, 3 runs (36 atoms, 90 k-points, spin-polarised): from 49 s (bands at 50 k-points) to 2.2 min (bands at 121 k-points) on 16 vCPUs (Intel Xeon), summing to 4.0 min.", "PBEsol+U DFPT permittivity and Born charges with their ground state (36 atoms, 54 k-points, further k-points of its own for the field's response, spin-polarised): 13 min on 16 vCPUs (Intel Xeon).", "phono3py and FourPhonon, phonon Boltzmann transport with three-phonon scattering and randomly sampled four-phonon processes, after a fit of force constants to given forces (18 atoms, 405 three-phonon q-points): 4.3 min on 16 vCPUs (AMD EPYC).", "Together these used 166 vCPU-hours."]}}